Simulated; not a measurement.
{"formula": "Ag3IrBr7", "space_group": "Cm", "property": "magnetic ground state among collinear orders", "method": {"name": "r²SCAN+rVV10", "program": "dft", "known_error": "On oxides and halides that come out as metals without a U in our tests, it told rightly whether a magnet has a net moment or is an antiferromagnet in 25 of 44, and gave moments to 32 of 38 that have no magnetic order. Its competing phases and elements may have used any of our builds. Put on one zero, their energies agreed within 0.13 meV per atom in nine of ten, but about one magnetic run in fifty ended in another state."}, "notes": ["The moments are spins alone, and a site's is that within a sphere whose radius is about 0.4 of its atom's shortest bond.", "A label such as Ag2 counts that element's sites, in the structure's order.", "The values with spin–orbit coupling rest on a further run, with no atom moved and the spins started along c. All the others leave it out.", "Without a U, r²SCAN+rVV10 can turn an insulating oxide or halide with moments into a metal.", "r²SCAN+rVV10 can give a metal moments that are too large, or that the real one lacks, and can choose the wrong order."], "caution": "Some of these results are doubtful; see the notes after them.", "structure": {"cell": {"a": 12.181, "b": 7.951, "c": 7.003, "beta": 114.75}, "sites": [["Ag", "2a", 0, 0, 0], ["Ag", "4b", 0.0417, 0.2855, 0.4989], ["Ir", "2a", 0.5357, 0, 0.9932], ["Br", "2a", 0.3897, 0, 0.154], ["Br", "2a", 0.6762, 0, 0.81], ["Br", "2a", 0.9425, 0, 0.3381], ["Br", "4b", 0.1588, 0.2796, 0.238], ["Br", "4b", 0.4142, 0.2224, 0.7448]], "relaxed_in": "r²SCAN+rVV10", "starting_structure": "a calculated one from the Alexandria database"}, "values": {"magnetic_order": "ferromagnetic", "kind_of_order_is_decided_in_this_method": false, "net_moment_μB_per_formula_unit": 0.95, "magnetisation_T": 0.036, "site_moments_μB": {"Ag2": 0.13, "Ir": 0.12, "Br2": 0.05, "Br3": 0.14, "Br4": 0.06, "Br5": 0.04}, "with_spin_orbit": {"net_spin_moment_μB_per_formula_unit": 0.82}, "without_it_on_the_same_k_points": {"net_spin_moment_μB_per_formula_unit": 0.96}, "list_of_orders": [{"order": "parallel spins", "energy_meV_per_magnetic_atom": 0}, {"order": "no moments", "energy_meV_per_magnetic_atom": 8.5}]}, "ground_state": {"method": "r²SCAN+rVV10", "program": "dft", "energy_above_hull_meV_per_atom": 56}, "notes_on_the_results": {"notes": ["By their coarse meshes of k-points, the list's energies can be several meV off.", "The polarisation is averaged over about 0.1 eV, and is negative since it favours the minority spin.", "The magnetic order is undecided, since a rougher run with opposed spins, which are slight within the atomic spheres, ended near or below parallel spins and wasn't followed up. The values are for the lowest of the other states.", "No state is clearly lower than this one, of those found from eight collinear starts. The list's distances and energies, per magnetic atom, are from rougher runs with fewer k-points, on the structure relaxed from parallel spins. With the two compared states relaxed and with the full k-points, the best other state lies 7.6 meV per magnetic atom higher. One rougher run, whose opposed spins are slight within the atomic spheres, ended 1.0 meV per magnetic atom above parallel spins, and isn't counted among the other states. So parallel spins may lead by less or not at all. The atoms that count as magnetic here are 2/3 of the Ag and all of the Ir.", "The ground state's Fermi level lies about 0.3 eV below a gap of about 1.5 eV, with 1 hole between them for every 11 atoms. The majority spin has a gap of 1.78 eV, with the Fermi level within 0.05 eV of its lower edge.", "Spin–orbit coupling takes the ground state's density of states at the Fermi level from 0.31 to 0.43 per eV per atom."]}}